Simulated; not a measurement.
{"formula": "RbPu2Br5", "space_group": "I4/mcm", "property": "band gap", "method": {"name": "HSE06, without phonons or spin–orbit coupling", "program": "dft", "known_error": "We have no test on such magnets, and in our tests on four magnetic dioxides of actinides HSE06 missed the measured gap by 0.3 eV on average."}, "notes": ["HSE06 with spin–orbit coupling isn't set up here for magnets.", "Spin–orbit coupling, which is left out, splits a partly filled f shell, and may change this gap markedly.", "Coordinates of k are in the reciprocal axes of the conventional cell.", "The remaining notes are on the crystal's structure and ground state.", "A partly filled 5f shell has several states in r²SCAN, and a calculation can end in one that is up to 0.1 eV per atom above the lowest, with another gap and another ranking of the magnetic orders. In our tests, r²SCAN's volumes for metals with moments on plutonium ran from 6% too small to 10% too large. In our tests, r²SCAN put plutonium's dihalides, Pu₂Cl₅ and Pu₂Br₅ 50 to 150 meV per atom below mixtures of the metal and the trihalide. That is doubtful, since a study of the phase diagram of Pu and PuCl₃ found no lower chloride (Los Alamos report LADC-5728).", "The ground state's moments on plutonium are the spins alone, without the orbital moments that spin–orbit coupling brings. The real moments on plutonium, and their order, may be quite different, and in many such metals they vanish.", "DFT can miss strong correlation in the 5f bands of plutonium, so the real states at the Fermi level may be quite different.", "Without a U, r²SCAN+rVV10 can turn an insulating oxide or halide with moments into a metal.", "r²SCAN+rVV10 can give a metal moments that are too large, or that the real one lacks, and can choose the wrong order."], "caution": "Some of these results are doubtful; see the notes after them.", "structure": {"cell": {"a": 8.178, "c": 14.54}, "sites": [["Rb", "4a", 0, 0, 0.25], ["Pu", "8h", 0.1456, 0.6456, 0], ["Br", "4c", 0, 0, 0], ["Br", "16l", 0.1532, 0.6532, 0.3646]], "relaxed_in": "r²SCAN+rVV10", "starting_structure": "a calculated one from the Alexandria database"}, "values": {"band_gap_eV": 0.79, "gap_type": "direct", "valence_top_at": "zone-boundary point k = (0, 0, 1)", "conduction_bottom_at": "zone-boundary point k = (0, 0, 1)", "least_direct_gap_eV": 0.79, "band_gap_with_spin_orbit_eV": null}, "ground_state": {"method": "r²SCAN+rVV10", "program": "dft", "energy_above_hull_meV_per_atom": 0, "band_gap_eV": 0.0, "band_gap_with_spin_orbit_eV": 0.0, "magnetic_order": "ferromagnetic", "kind_of_order_is_decided_in_this_method": false}, "notes_on_the_results": {"notes": ["Both edges belong to the majority spin.", "HSE06's state is the lower of two that were found with the d or f orbitals filled differently, by 7 meV per atom.", "The structure was relaxed as a metal's, since r²SCAN+rVV10 leaves it no gap.", "The remaining notes are on the crystal's structure and ground state.", "The magnetic order is undecided, since the lowest states are too close to rank with confidence."]}, "run_times": {"this_property": ["HSE06 single point with band energies (16 atoms, 32 k-points, bands at 3 k-points, spin-polarised): 15 min on 16 vCPUs (Intel Xeon).", "HSE06 single point with band energies, 2 runs (16 atoms, 32 k-points, spin-polarised): 4.3 min (bands at 3 k-points) and 6.9 min (bands at 8 k-points) on 32 vCPUs (Intel Xeon).", "PBEsol+U single point, 2 runs (16 atoms, 9 k-points, spin-polarised): 24 to 25 s each on 4 vCPUs (Intel Xeon).", "PBEsol+U search for the lowest filling of the orbitals (16 atoms, 9 k-points, spin-polarised, light settings): 78 s on 4 vCPUs (Intel Xeon).", "Together these used 10 vCPU-hours."]}}